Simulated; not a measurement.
{"title": "H* + H* → H₂(g), at neighbouring atoms of two dimers in one row (Ge–H and Ge–H) on H-covered Ge(001)-2×1, with one P atom as the first atom's partner in its dimer", "sort": "recombinative desorption", "process": "epitaxy on Ge from the vapour, or its doping, pretreatment or contamination", "equation": "H* + H* → H₂(g)", "surface": "H-covered Ge(001)-2×1, with one P atom as the first atom's partner in its dimer: rows of dimers, eight to a cell. Each dangling bond bears H, except on P. The site is neighbouring atoms of two dimers in one row (Ge and Ge), which each bear H. In the equation, * marks a group on the surface.", "series": [{"series": "recombinative desorption, as the crystal changes (reaction: H* + H* → H₂(g); face: (001)-2×1; cover of the other sites: H; site: neighbouring atoms of two dimers in one row; a guest atom: with one P atom as the first atom's partner in its dimer)", "what_changes": "the crystal", "here": "Ge, at neighbouring atoms of two dimers in one row (Ge–H and Ge–H)"}, {"series": "recombinative desorption, as a guest atom changes (reaction: H* + H* → H₂(g); crystal: Ge; face: (001)-2×1; cover of the other sites: H; at neighbouring atoms of two dimers in one row (Ge–H and Ge–H))", "what_changes": "a guest atom", "here": "with one P atom as the first atom's partner in its dimer"}, {"series": "recombinative desorption, as the cover of the other sites changes (reaction: H* + H* → H₂(g); crystal: Ge; face: (001)-2×1; a guest atom: with one P atom as the first atom's partner in its dimer; at neighbouring atoms of two dimers in one row (Ge–H and Ge–H))", "what_changes": "the cover of the other sites", "here": "H"}, {"series": "recombinative desorption, as the reaction changes (crystal: Ge; face: (001)-2×1; cover of the other sites: H; site: neighbouring atoms of two dimers in one row; a guest atom: with one P atom as the first atom's partner in its dimer)", "what_changes": "the reaction", "here": "H* + H* → H₂(g), at neighbouring atoms of two dimers in one row (Ge–H and Ge–H)"}], "method": {"slab": "The slab has 7 atomic layers, and was built at the bulk's r²SCAN+rVV10 lattice constants. Its lowest two layers are held, as is the underside's ending of H. The top's reconstruction and cover were chosen, and weren't tested against others. For this record DFT relaxed all but the 64 held atoms of the slab's 159 (Ge₁₁₁PH₄₇), in a periodic cell of 16.00 by 16.00 Å at 90° (2.56 nm²) that is 22.5 Å high.", "dft": "Plane-wave PAW DFT in our DFT code, with a cutoff of 510 eV (around which the plane waves fade out), the single k-point (0.25, 0.25), Gaussian smearing of 0.02 eV and a dipole correction. Each gas is one molecule in a box, at the same cutoff. Structures were converged on r²SCAN+rVV10's own forces, to 0.03 eV/Å unless a doubt says otherwise, by our optimiser, in which a learned potential only chooses the next point. Each energy is then a single point with a search for lower electronic states, magnetic ones included. The values in HSE06-D3(BJ), rev-vdW-DF2 and RPBE are such single points on r²SCAN+rVV10's structures, and not those methods' own minima or saddles. RPBE has no dispersion term, so can put a state that dispersion binds, as it does a large adsorbed molecule, far too high.", "search": "Paths were searched with the potential PET-MAD (PET-MAD-S 1.6, learned from r²SCAN without spin), with D3(BJ) added. From 1 choice of reacting atoms it relaxed 95 poses with the bonds half made, tried to climb from 1 of them to saddles, and drove the bonds from 10 other starts, and found 11 paths, repeats included. One of the lowest paths was then tried in DFT. Each saddle has a negative curvature in DFT, and was followed down on both sides. A lower path, or another reaction altogether, may exist.", "zero_point_terms": "They are harmonic, from the vibrations of 10 atoms at and around the reacting bonds, with all the others held. Each is for r²SCAN+rVV10's own states, and needn't suit a method whose value is between others."}, "known_errors": ["This sort of step missed our check against measurements. Against 6 measured barriers to the desorption of H₂ from Si, Ge and diamond, and of HCl and HBr from Ge, with zero-point terms added and the lowest of our mechanisms for each, r²SCAN+rVV10 was off by 0.33 eV on average (15% of their mean size), and too high in 4. On the same structures the error was 0.34 eV (15%) in HSE06-D3(BJ), 0.43 eV (19%) in rev-vdW-DF2, 0.49 eV (21%) in RPBE. Of 8 differences over 0.3 eV between those cases, r²SCAN+rVV10 had the right sign in 8, and was off by 0.63 eV (39%) on average. Most of the references rest on desorption peaks with an assumed prefactor, and are uncertain by about 15%. The largest misses, on diamond, are each for one mechanism. ", "In 94 random steps of this kind, a second search with two to four times the tries found a path more than 0.1 eV lower, or one with no barrier, in 6, where barriers averaged 1.0 eV. Six slower ones hadn't ended, and neither search can find a mechanism that wasn't among its routes.", "On our structures, mostly of non-metals, VASP's single points repeated 133 of r²SCAN+rVV10's barriers to 0.008 eV on average (1% of their mean size), and 159 reaction energies to 0.012 eV (1%). A finer k-mesh moved such values by under 0.01 eV on average (under 1%), and by 0.17 eV at most.", "Energies are electronic ones, extrapolated to no smearing, with no zero-point, thermal or entropy terms and no spin–orbit coupling. They hold for this slab and coverage, and the slab's size wasn't varied for this case."], "reacting_bonds": {"site_and_mechanism": "the two groups join and leave", "bonds_to_form": ["H158–H159"], "bonds_to_break": ["Ge11–H158", "Ge15–H159"]}, "outcome": "One saddle was found on the path.", "values": [{"quantity": "barrier", "definition": "The energy of the saddle less that of the surface before the step.", "eV": {"r²SCAN+rVV10": 1.64, "HSE06-D3(BJ)": 1.72, "rev-vdW-DF2": 1.33, "RPBE": 1.39}, "agreement": "The slab's 3 methods with dispersion span 0.39 eV, or 24% of r²SCAN+rVV10's value.", "zero_point_term_to_add_eV": {"r²SCAN+rVV10": -0.09}}, {"quantity": "reverse barrier", "definition": "The energy of the saddle less that of the path's end.", "eV": {"r²SCAN+rVV10": 0.2, "HSE06-D3(BJ)": 0.29, "rev-vdW-DF2": 0.34, "RPBE": 0.43}, "agreement": "The slab's 3 methods with dispersion span 0.14 eV, or 70% of r²SCAN+rVV10's value.", "zero_point_term_to_add_eV": {"r²SCAN+rVV10": 0.0}}, {"quantity": "reaction energy", "definition": "The energy of the products apart less that of the surface before the step. It's negative where the step releases energy. The surface after is the lowest of 3 relaxed forms.", "eV": {"r²SCAN+rVV10": 1.51, "HSE06-D3(BJ)": 1.53, "rev-vdW-DF2": 1.04, "RPBE": 0.94}, "agreement": "The slab's 3 methods with dispersion agree on the sign, and span 0.49 eV, or 32% of r²SCAN+rVV10's value. RPBE, without dispersion, has the same sign as r²SCAN+rVV10.", "zero_point_term_to_add_eV": {"r²SCAN+rVV10": -0.14}}, {"quantity": "reaction energy before anything leaves", "definition": "The energy of the path's end less that of the surface before the step.", "eV": {"r²SCAN+rVV10": 1.44, "HSE06-D3(BJ)": 1.43, "rev-vdW-DF2": 0.99, "RPBE": 0.96}, "agreement": "The slab's 3 methods with dispersion agree on the sign, and span 0.45 eV, or 31% of r²SCAN+rVV10's value. RPBE, without dispersion, has the same sign as r²SCAN+rVV10.", "zero_point_term_to_add_eV": {"r²SCAN+rVV10": -0.09}}, {"quantity": "desorption energy of what leaves", "definition": "The energy of the products apart less that of the path's end. It includes the surface's relaxation afterwards, and no barrier to it was searched for.", "eV": {"r²SCAN+rVV10": 0.06, "HSE06-D3(BJ)": 0.1, "rev-vdW-DF2": 0.06, "RPBE": -0.03}, "agreement": "The slab's 3 methods with dispersion agree on the sign, and span 0.04 eV.", "zero_point_term_to_add_eV": {"r²SCAN+rVV10": -0.05}}], "rate_constants": {"about": "log₁₀ of rates in s⁻¹ over one saddle at one site, by harmonic transition-state theory. Each takes its method's energies, and r²SCAN+rVV10's quantum vibrations of the atoms that the zero-point terms cover, with those under 50 cm⁻¹ raised to that. The spread is that of the methods with dispersion. It isn't the whole error, since tunnelling, other paths, anharmonic motion and the other atoms' entropy are left out. None is given where a barrier is too low for the theory, or from a molecule that the method binds by under 3kT. They haven't been checked against measurements, and aren't rates of growth or etching.", "tables": [{"of": "From the surface before the step over the saddle.", "rates": [{"celsius": 300, "log10_per_second": {"r²SCAN+rVV10": -0.6, "HSE06-D3(BJ)": -1.4, "rev-vdW-DF2": 2.1, "RPBE": 1.5}, "spread_in_decades": 3.5}, {"celsius": 400, "log10_per_second": {"r²SCAN+rVV10": 1.4, "HSE06-D3(BJ)": 0.8, "rev-vdW-DF2": 3.7, "RPBE": 3.3}, "spread_in_decades": 2.9}, {"celsius": 500, "log10_per_second": {"r²SCAN+rVV10": 3.0, "HSE06-D3(BJ)": 2.4, "rev-vdW-DF2": 5.0, "RPBE": 4.6}, "spread_in_decades": 2.6}]}]}, "states": {"about": "All of these are r²SCAN+rVV10's, unless a key names another method. An atom's number is its place in the cell, and a bonded neighbour is any atom within about 1.3 times the sum of the covalent radii, which at a saddle can be a mere contact. Energies count from the surface before the step, with any arriving gas far away. An imaginary wavenumber is from DFT's curvature along a direction that the optimiser's model gave, so its size is a lower limit. Stiff vibrations are the harmonic ones above 1300 cm⁻¹, of the atoms around the reacting bonds alone. Bader's charges are left out where their basins were doubtful, and on a slab with covalent bonds between like atoms, where their signs can mislead. Löwdin's are on another scale, and are too positive by the electrons that their orbitals miss, as their mean shows. A slab's gap and edges are those of the whole thin slab at its k-points, surface states and underside included, so they aren't the material's own. Those points omit Γ, so they can overstate even the slab's gap, and serve only to compare states. Where a molecule has no bound empty level, its LUMO is a state of its box. The dipole is the whole cell's, and is positive where its positive end is on top.", "in_order": [{"state": "the surface before the step", "is": "a minimum", "energy_eV": 0.0, "lengths_Å": {"H158–H159": 3.99, "Ge11–H158": 1.54, "Ge15–H159": 1.54}, "stiff_vibrations_per_cm": [2048, 2051, 2057], "bonded_neighbours_Å": {"Ge11": "H158 1.54, P12 2.42, Ge23 2.46, Ge27 2.46", "Ge15": "H159 1.54, Ge27 2.44, Ge31 2.45, Ge16 2.49", "H158": "Ge11 1.54", "H159": "Ge15 1.54"}, "loewdin_charges_e": {"Ge11": 0.17, "Ge15": 0.1, "H158": -0.02, "H159": -0.02, "mean of all atoms": 0.03}, "gap_eV": {"r²SCAN+rVV10": 1.75, "HSE06-D3(BJ)": 2.14}, "band_edges_from_the_vacuum_eV": {"r²SCAN+rVV10": {"highest_filled": -5.17, "lowest_empty": -3.42}, "HSE06-D3(BJ)": {"highest_filled": -5.34, "lowest_empty": -3.2}}, "dipole_e_Å": 0.11}, {"state": "the path's start", "is": "a minimum", "energy_eV": 0.0, "lengths_Å": {"H158–H159": 3.97, "Ge11–H158": 1.54, "Ge15–H159": 1.54}}, {"state": "the saddle", "is": "a saddle", "energy_eV": 1.64, "lengths_Å": {"H158–H159": 0.93, "Ge11–H158": 1.94, "Ge15–H159": 1.94}, "angles_deg": {"Ge11–H158–H159": 134, "Ge15–H159–H158": 134}, "imaginary_wavenumber_per_cm": 166, "stiff_vibrations_per_cm": [1598, 2049], "bonded_neighbours_Å": {"Ge11": "H158 1.94, P12 2.43, Ge27 2.45, Ge23 2.52", "Ge15": "H159 1.94, Ge27 2.43, Ge16 2.51, Ge31 2.53", "H158": "H159 0.93, Ge11 1.94", "H159": "H158 0.93, Ge15 1.94"}, "loewdin_charges_e": {"Ge11": 0.12, "Ge15": 0.0, "H158": 0.01, "H159": 0.02, "mean of all atoms": 0.03}, "gap_eV": {"r²SCAN+rVV10": 1.28, "HSE06-D3(BJ)": 1.63}, "dipole_e_Å": 0.07}, {"state": "the path's end", "is": "a minimum", "energy_eV": 1.44, "lengths_Å": {"H158–H159": 0.75, "Ge11–H158": 3.2, "Ge15–H159": 3.12}, "stiff_vibrations_per_cm": [2027, 4342], "bonded_neighbours_Å": {"Ge11": "P12 2.35, Ge27 2.44, Ge23 2.45", "Ge15": "Ge27 2.50, Ge31 2.53, Ge16 2.57", "H158": "H159 0.75", "H159": "H158 0.75"}, "loewdin_charges_e": {"Ge11": 0.26, "Ge15": -0.11, "H158": 0.04, "H159": 0.03, "mean of all atoms": 0.03}, "gap_eV": {"r²SCAN+rVV10": 1.05, "HSE06-D3(BJ)": 1.4}, "dipole_e_Å": 0.06}, {"state": "the surface after the step", "is": "a minimum", "stiff_vibrations_per_cm": [2027], "bonded_neighbours_Å": {"Ge11": "P12 2.34, Ge27 2.44, Ge23 2.45", "Ge15": "Ge27 2.51, Ge31 2.53, Ge16 2.57"}, "loewdin_charges_e": {"Ge11": 0.26, "Ge15": -0.09, "mean of all atoms": 0.03}, "gap_eV": {"r²SCAN+rVV10": 1.0, "HSE06-D3(BJ)": 1.35}, "band_edges_from_the_vacuum_eV": {"r²SCAN+rVV10": {"highest_filled": -5.11, "lowest_empty": -4.11}, "HSE06-D3(BJ)": {"highest_filled": -5.25, "lowest_empty": -3.9}}, "dipole_e_Å": 0.05}, {"state": "the leaving gas", "is": "a molecule of H₂", "lengths_Å": {"H158–H159": 0.74}, "stiff_vibrations_per_cm": [4425], "bonded_neighbours_Å": {"H158": "H159 0.74", "H159": "H158 0.74"}, "loewdin_charges_e": {"H158": 0.04, "H159": 0.04, "mean of all atoms": 0.04}, "homo_lumo_gap_eV": {"r²SCAN+rVV10": 10.91, "HSE06-D3(BJ)": 11.48}}]}, "structures": {"about": "Positions in Å of the reacting groups and the atoms that hold them, with the vacuum along +z. The slab is periodic in its plane, so two bonded atoms may be printed a cell apart. The minima and saddles are r²SCAN+rVV10's.", "the path's start": "Ge11 8.93 8.00 15.27; P12 11.34 8.00 15.41; Ge15 8.77 11.99 15.33; Ge16 11.26 11.93 15.32; Ge23 8.14 6.00 14.07; Ge27 8.14 10.00 14.06; Ge31 8.13 14.00 14.08; H158 8.49 8.01 16.74; H159 8.22 11.97 16.77", "the saddle": "Ge11 8.93 8.18 15.23; P12 11.35 8.04 15.39; Ge15 8.75 11.82 15.40; Ge16 11.26 11.90 15.31; Ge23 8.12 6.04 14.16; Ge27 8.17 10.05 13.85; Ge31 8.10 13.94 14.18; H158 8.64 9.46 16.66; H159 8.56 10.39 16.70", "the path's end": "Ge11 9.00 8.09 14.82; P12 11.29 8.01 15.32; Ge15 8.62 12.04 15.80; Ge16 11.16 11.96 15.40; Ge23 8.12 5.95 14.03; Ge27 8.12 10.26 14.11; Ge31 8.15 13.89 14.14; H158 8.59 8.85 17.90; H159 8.44 9.53 17.64"}, "run_times": ["relaxations with the learned potential PET-MAD and D3(BJ) (159 atoms): 31 s on 8 vCPUs (AMD EPYC).", "search for the step's paths with the learned potential PET-MAD and D3(BJ) (159 atoms): 695 s on 16 vCPUs (AMD EPYC).", "r²SCAN+rVV10 relaxation in our DFT code, with the learned potential PET-MAD choosing the steps, 7 runs (157 to 159 atoms): 136 to 955 s each on 16 vCPUs (AMD EPYC, Intel Xeon).", "r²SCAN+rVV10 single point in our DFT code, with a search for lower electronic states, 9 runs (157 to 159 atoms): 275 to 1,011 s each on 16 vCPUs (AMD EPYC, Intel Xeon).", "r²SCAN+rVV10 search for saddles and their ends in our DFT code, with the learned potential PET-MAD choosing the steps (159 atoms): 2,867 s on 16 vCPUs (Intel Xeon).", "r²SCAN+rVV10 relaxation of a molecule in our DFT code, with the learned potential PET-MAD choosing the steps (2 atoms): 15 s on 8 vCPUs (Intel Xeon).", "r²SCAN+rVV10 single point of a molecule in our DFT code, with a search for lower electronic states (2 atoms): 28 s on 8 vCPUs (AMD EPYC).", "rev-vdW-DF2 single point of a molecule in our DFT code, with a search for lower electronic states (2 atoms): 12 s on 8 vCPUs (AMD EPYC).", "RPBE single point of a molecule in our DFT code, with a search for lower electronic states (2 atoms): 9 s on 8 vCPUs (AMD EPYC).", "HSE06-D3(BJ) single point of a molecule in our DFT code, with a search for lower electronic states (2 atoms): 13 s on 8 vCPUs (AMD EPYC).", "rev-vdW-DF2 single point in our DFT code, with a search for lower electronic states (159 atoms): 225 s on 16 vCPUs (AMD EPYC).", "RPBE single point in our DFT code, with a search for lower electronic states (159 atoms): 229 s on 16 vCPUs (AMD EPYC).", "HSE06-D3(BJ) single point in our DFT code, with a search for lower electronic states (159 atoms): 35 s on one H200.", "rev-vdW-DF2 single points on 3 structures in our DFT code, with a search for lower electronic states (159 atoms): 691 s on 16 vCPUs (AMD EPYC).", "RPBE single points on 3 structures in our DFT code, with a search for lower electronic states (159 atoms): 574 s on 16 vCPUs (AMD EPYC).", "HSE06-D3(BJ) single points on 3 structures in our DFT code, with a search for lower electronic states (159 atoms): 96 s on one H200.", "r²SCAN+rVV10 force constants by finite differences in our DFT code, 4 runs (157 to 159 atoms): 1,415 to 2,102 s each on 16 vCPUs (AMD EPYC, Intel Xeon).", "r²SCAN+rVV10 force constants by finite differences in our DFT code (2 atoms): 26 s on 8 vCPUs (AMD EPYC)."]}